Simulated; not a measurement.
{"formula": "Ba2BiInO6", "space_group": "Fm-3m", "property": "band gap", "method": {"name": "HSE06, without phonons or spin–orbit coupling, but for the values that name the coupling", "program": "dft", "known_error": "In our tests on 31 oxides and halides of Zn, Cd, Ga, In, Ge, Sn or Sb, HSE06's gap was nearly always narrower than the measured one, by 0.55 eV on average."}, "notes": ["The change that spin–orbit coupling makes to the gap is from HSE06 made self-consistent with it.", "The remaining notes are on the crystal's structure and ground state.", "The ground state's two gaps alone don't show whether spin–orbit coupling has inverted the bands."], "structure": {"cell": {"a": 8.463}, "sites": [["Ba", "8c", 0.25, 0.25, 0.25], ["Bi", "4a", 0, 0, 0], ["In", "4b", 0.5, 0.5, 0.5], ["O", "24e", 0.247, 0, 0]], "relaxed_in": "r²SCAN", "starting_structure": "a calculated one from the Materials Cloud three-dimensional crystals database, as copied in the data set Massive Atomic Diversity"}, "values": {"band_gap_eV": 0.89, "gap_type": "direct", "valence_top_at": "Γ", "conduction_bottom_at": "Γ", "least_direct_gap_eV": 0.89, "band_gap_with_spin_orbit_eV": 0.9, "least_direct_gap_with_spin_orbit_eV": 0.9}, "ground_state": {"method": "r²SCAN", "program": "dft", "energy_above_hull_meV_per_atom": 0, "band_gap_eV": 0.08, "band_gap_with_spin_orbit_eV": 0.11, "magnetic_order": "none"}, "run_times": {"this_property": ["HSE06 single point (10 atoms, 5×5×5 k-mesh): 15 s on 16 vCPUs (AMD EPYC).", "HSE06 single point with band energies (10 atoms, 5×5×5 k-mesh, bands at 2 k-points): 41 s on 16 vCPUs (AMD EPYC).", "HSE06+SOC single point (10 atoms, 5×5×5 k-mesh): 68 s on 16 vCPUs (AMD EPYC).", "HSE06+SOC single point with band energies (10 atoms, 5×5×5 k-mesh, bands at 2 k-points): 2.0 min on 16 vCPUs (AMD EPYC).", "Together these used 66 vCPU-minutes."]}}